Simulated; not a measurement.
{"formula": "Ca3Ni2V3O12", "space_group": "I-42d", "property": "band gap", "method": {"name": "HSE06, without phonons or spin–orbit coupling", "program": "dft", "known_error": "In our tests on 44 magnetic insulators of 3d metals, HSE06 missed the measured gap, mostly an edge of absorption, by 0.7 eV on average, and was usually too wide."}, "notes": ["HSE06 can hold up moments and open a false gap in a compound that is really a metal, as many with one d electron or a mixed valence are.", "The remaining notes are on the crystal's structure and ground state.", "r²SCAN+U can choose the wrong magnetic order, or give one to a crystal that really has none.", "With a U, an order of the d orbitals can distort a crystal far more than it really does."], "caution": "The crystal's structure or ground state is in some doubt; see the notes after the results.", "values": {"band_gap_eV": 1.99, "gap_type": "direct", "valence_top_at": "Γ", "conduction_bottom_at": "Γ", "least_direct_gap_eV": 1.99, "sizes_of_the_largest_moments_within_atomic_spheres_μB": {"Ni": 1.7, "V": 0.71}}, "structure": {"cell": {"a": 12.404, "c": 12.338}, "sites": [["Ca", "8c", 0, 0, 0.2481], ["Ca", "8d", 0.1259, 0.25, 0.125], ["Ca", "8d", 0.6267, 0.25, 0.125], ["Ni", "16e", 0.0052, 0.2471, 0.3686], ["V", "4a", 0, 0, 0], ["V", "4b", 0, 0, 0.5], ["V", "8d", 0.3763, 0.25, 0.125], ["V", "8d", 0.8756, 0.25, 0.125], ["O", "16e", 0.0301, 0.6908, 0.0321], ["O", "16e", 0.0368, 0.2017, 0.7225], ["O", "16e", 0.0468, 0.5982, 0.3359], ["O", "16e", 0.0559, 0.0918, 0.4124], ["O", "16e", 0.1519, 0.7092, 0.8277], ["O", "16e", 0.1575, 0.2197, 0.9326]], "relaxed_in": "r²SCAN+U (U = 2.4 eV on Ni and 1 eV on V)", "starting_structure": "a calculated one from the Materials Project"}, "ground_state": {"method": "r²SCAN+U", "program": "dft", "energy_above_hull_meV_per_atom": 0, "band_gap_eV": 0.68, "magnetic_order": "ferrimagnetic", "kind_of_order_is_decided_in_this_method": false}, "notes_on_the_results": {"notes": ["Both edges belong to the minority spin.", "The remaining notes are on the crystal's structure and ground state.", "The crystal's relaxation began in space group Ia-3d with 80 atoms in the primitive cell, and didn't keep that symmetry.", "The lowest calculated mixture of competing phases rests on the fitted energy of Ni, with which that metal's compounds are usually off by 0.1 eV for each of its atoms, and seldom by over 0.3. Alloys and other metal-rich compounds of Ni are left out in r²SCAN+U, and one of them might lower the mixture.", "The magnetic order is undecided, since the states that were compared may fill their orbitals differently.", "Against the structure on which the magnetic orders were first compared, the lowest one's relaxation shifts atoms by up to 0.11 Å."]}, "run_times": {"this_property": ["HSE06 single point (80 atoms, 4 k-points, spin-polarised): 2.1 min on 32 vCPUs (AMD EPYC)."]}}